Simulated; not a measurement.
{"formula": "Pd2Te3", "space_group": "P-3m1", "property": "surface energy and work function", "of": {"face": "(1 0 -1 0)", "termination": "3 Te, with 4 Pd at 1.18 Å beneath it as cut"}, "method": {"name": "r²SCAN+rVV10 on a slab", "program": "dft", "known_error": "In our r²SCAN tests, work functions were 0.2 eV too low on average and up to 0.7 (37 faces of 16 crystals), and five elements' mean surface energies within 21% of measurement; compounds' are untested."}, "notes": ["The surface stress is rough: in our test on one face of a metal, it went from 0.8 to 1.9 N/m with the mesh and the thickness.", "Layers, chains or molecules can stay where the learned potential left them, with forces under the limit, so the outer atoms' moves are unsure.", "The cut breaks 12.2 Pd–Te (2.72 to 2.79 Å) bonds per nm², for the two new faces together.", "The slab is bare and stoichiometric. A learned potential (PET-OMat) chose its cut and starting positions, from which r²SCAN+rVV10 relaxed it, with its middle held. A reconstruction may have been missed, and no other thickness was tried.", "The values leave out spin–orbit coupling."], "caution": "The crystal's structure or ground state is in some doubt; see the notes after the results.", "values": {"surface_energy_J_per_m2": 0.66, "work_function_eV": 4.91, "tensile_surface_stress_averaged_over_directions_N_per_m": 2.2, "outer_atoms_move_out_from_slab_middle_A": {"Te": {"least": -0.07, "greatest": 0.05}}}, "structure": {"cell": {"a": 4.097, "c": 15.978}, "sites": [["Pd", "1a", 0, 0, 0], ["Pd", "1b", 0, 0, 0.5], ["Pd", "2c", 0, 0, 0.1832], ["Te", "2d", "1/3", "2/3", 0.0926], ["Te", "2d", "1/3", "2/3", 0.4154], ["Te", "2d", "1/3", "2/3", 0.7331]], "relaxed_in": "r²SCAN+rVV10", "starting_structure": "a calculated one from the Open Quantum Materials Database", "slab": {"atoms": 30, "thickness_A": 10.6, "surface_cell": {"a": 4.1, "b": 15.98, "gamma": 90.0}}}, "ground_state": {"method": "r²SCAN+rVV10", "program": "dft", "energy_above_hull_meV_per_atom": 13, "magnetic_order": "none"}, "notes_on_the_results": {"notes": ["The remaining notes are on the crystal's structure and ground state.", "Only estimates put some other structures of this formula higher, so one may still be lower. They rest on stored DFT results in the DFT code's r²SCAN, shifted by a fit to the scale of the DFT code's r²SCAN+rVV10. Only the shift depends on structures that a learned potential relaxed."]}, "run_times": {"this_property": ["The learned potential PET-OMat, first guess at the structure, which DFT may not use (10 atoms): 9 s on 4 vCPUs (AMD EPYC).", "The learned potential PET-OMat, screening and relaxations of candidate slabs, 3 runs (at most 112 atoms): from 68 s (1 face) to 4.0 min (14 faces) on 16 vCPUs (AMD EPYC), summing to 8.1 min.", "r²SCAN+rVV10 relaxation in a fixed cell, 4 runs (cell with vacuum): from 11 s (10 atoms, 81 k-points, 4 steps) to 3.6 min (60 atoms, 15 k-points, 7 steps) on 16 vCPUs (AMD EPYC), summing to 6.4 min.", "r²SCAN+rVV10 single point (10 atoms, 196 k-points, cell with vacuum): 32 s on 4 vCPUs (AMD EPYC).", "r²SCAN+rVV10 single point, 7 runs: from 13 s (10 atoms, 980 k-points) to 2.5 min (60 atoms, 28 k-points, cell with vacuum) on 16 vCPUs (AMD EPYC), summing to 8.0 min.", "Together these used 6.0 vCPU-hours.", "These runs were for 4 cuts of its faces together."]}}